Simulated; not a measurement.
{"formula": "RbPb2Br5", "space_group": "I4/mcm", "property": "an insulator's gap by self-consistent GW, the same whatever the starting functional", "method": {"name": "QSGW, starting from the crystal as relaxed in r²SCAN+rVV10", "program": "VASP 6.6.1; our DFT code", "as_run": ["QSGW, by VASP on top of our DFT code's G₀W₀, on the structure that r²SCAN+rVV10 relaxed in our DFT code, without spin–orbit coupling or phonons. Starting from HSE06, the levels and orbitals are iterated in both G and the screening."], "by_quantity": ["band gap, least direct gap: QSGW"], "in_general": "Quasiparticle self-consistent GW iterates the levels and orbitals until they reproduce themselves, so it doesn't depend on the starting functional. Its screening lacks the attraction between electrons and holes and is too weak, so its gaps were 0.55 eV wider than measured ones on average over 154 crystals (Großmann and colleagues, 2025). Spin–orbit coupling and phonons, which both narrow gaps, are left out. Our DFT code calculates the first step and VASP the further cycles. Our own scripts extrapolate the first step in plane waves and k-points, add the cycles' change, corrected for their coarse mesh, and interpolate onto denser bands."}, "notes": ["QSGW, by VASP on top of our DFT code's G₀W₀, on the structure that r²SCAN+rVV10 relaxed in our DFT code, without spin–orbit coupling or phonons. Starting from HSE06, the levels and orbitals are iterated in both G and the screening."], "values": {"band_gap_by_QSGW_in_eV": 5.64, "least_direct_gap_by_QSGW_in_eV": 5.8}, "structure": {"cell": {"a": 8.394, "c": 14.41}, "sites": [["Rb", "4a", 0, 0, 0.25], ["Pb", "8h", 0.1633, 0.6633, 0], ["Br", "4c", 0, 0, 0], ["Br", "16l", 0.1549, 0.6549, 0.3629]], "relaxed_in": "r²SCAN+rVV10", "starting_structure": "a measured one from the Crystallography Open Database"}, "notes_on_the_results": {"notes": ["Band gap by QSGW: 5.64 eV, indirect, from a point near k = (0.56, 0, 0.03) to the zone-boundary point k = (0, 0, 1). The least direct gap is 5.80 eV, at the zone-boundary point k = (0, 0, 1). Here k is in the reciprocal axes of the conventional cell.", "Between the two edge states HSE06 gives a gap of 3.82 eV, one step of GW from it gives 4.92 and QSGW gives 5.64.", "Spin–orbit coupling narrows r²SCAN's gap by 0.61 eV, which isn't included."], "on_the_method": {"caveats": ["The numerical error is about ±0.18 eV, its largest part from interpolating between the mesh's k-points."], "uncertainty_of_the_calculation": {"band gap": "0.18 eV"}}}, "run_times": {"this_calculation": ["Our DFT code, G₀W₀@HSE06 quasiparticle energies with their ground state, 2 runs (16 atoms, 1,225 bands, 100 eV screening cutoff): 49 s (2×2×2 k-mesh) and 86 s (16 k-points) on 16 vCPUs (Intel Xeon).", "Our DFT code, G₀W₀@r²SCAN quasiparticle energies with their ground state, 2 runs (16 atoms, 1 k-point): 15 s (1,225 bands, 100 eV screening cutoff) and 30 s (1,378 bands, 105 eV screening cutoff) on 4 vCPUs (AMD EPYC).", "Our DFT code, G₀W₀@r²SCAN quasiparticle energies with their ground state (16 atoms, 1 k-point, 2,581 bands, 165 eV screening cutoff): 28 s on 16 vCPUs (Intel Xeon).", "Our DFT code, G₀W₀@r²SCAN quasiparticle energies with their ground state (16 atoms, 1 k-point, 4,970 bands, 260 eV screening cutoff): 60 s on 60 vCPUs (AMD EPYC).", "Our DFT code, r²SCAN+rVV10 single point with band energies (16 atoms, 16 k-points, bands at 2 k-points): 9 s on 4 vCPUs (Intel Xeon).", "Our DFT code, r²SCAN single point, 2 runs (16 atoms): 7 s (16 k-points) and 13 s (75 k-points) on 4 vCPUs (AMD EPYC).", "Our DFT code, r²SCAN single point with band energies, 2 runs (16 atoms, 16 k-points): 7 s (bands at 31 k-points) and 9 s (bands at 38 k-points) on 16 vCPUs (AMD EPYC).", "Our DFT code, r²SCAN single point with band energies, 2 runs (16 atoms, 16 k-points): 7 s (bands at 2 k-points) and 17 s (bands at 26 k-points) on 4 vCPUs.", "Our DFT code, r²SCAN+SOC single point with band energies (16 atoms, 16 k-points, with a search for the band edges over many further k-points): 23 s on 16 vCPUs (AMD EPYC)."]}}